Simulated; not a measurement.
{"formula": "Na3Li2RuO6", "space_group": "C2/m", "property": "Bader charges", "method": {"name": "r²SCAN, with Bader's analysis of the density", "program": "our DFT code", "known_error": "In our tests on over 100 crystals, our DFT code's and VASP's mean charges of an element differed by 0.01 e in the median, and by about 0.3 e at most, in perchlorates, where our DFT code's match a calculation with all the electrons."}, "notes": ["Sites are numbered by element in the order of the structure's list, and are given only where an element's atoms differ by 0.05 e or more.", "A Bader charge is not an oxidation state: in a salt it's usually smaller, and in an alloy it also counts how the atoms share the space.", "Our own script averages the atoms' charges, and gives any maximum of the density on a bond between two like atoms of a non-metal or metalloid to those atoms.", "Electrons between the atoms, as in an electride, count as an atom's unless the density has a maximum there.", "The remaining notes are on the crystal's structure and ground state.", "Without a U, r²SCAN can turn an insulating oxide or halide with moments into a metal.", "r²SCAN can give a metal moments that are too large, or that the real one lacks, and can choose the wrong order."], "caution": "The crystal's structure or ground state is in some doubt; see the notes after the results.", "values": {"mean_charges_e": {"Na": 0.86, "Li": 0.9, "Ru": 2.36, "O": -1.13}, "charges_of_unlike_sites_e": {"O1": -1.09, "O2": -1.14}, "mean_basin_volumes_Å3": {"Na": 7.5, "Li": 3.0, "Ru": 8.9, "O": 14.2}}, "structure": {"cell": {"a": 5.216, "b": 9.043, "c": 5.484, "beta": 108.36}, "sites": [["Na", "2a", 0, 0, 0], ["Na", "4g", 0, 0.3224, 0], ["Li", "4h", 0, 0.1693, 0.5], ["Ru", "2d", 0, 0.5, 0.5], ["O", "4i", 0.2727, 0, 0.7058], ["O", "8j", 0.2197, 0.349, 0.7057]], "relaxed_in": "r²SCAN", "starting_structure": "a calculated one from the Alexandria database"}, "ground_state": {"method": "r²SCAN", "program": "our DFT code", "energy_above_hull_meV_per_atom": 25, "magnetic_order": "ferromagnetic"}, "notes_on_the_results": {"notes": ["The remaining notes are on the crystal's structure and ground state.", "The ground state's Fermi level lies about 0.5 eV above a gap of about 0.3 eV, with 1 electron between them for every 12 atoms.", "The ground state leaves out spin–orbit coupling, which is strong on Ru, and can change or remove the moments, and with them the order and any gap."]}, "run_times": {"this_property": ["Our DFT code, r²SCAN single point with Bader charges (12 atoms, 800 k-points, spin-polarised): 72 s on 16 vCPUs (Intel Xeon)."]}}